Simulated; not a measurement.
{"formula": "K2BiInBr6", "space_group": "R3", "property": "effective masses", "method": {"name": "r²SCAN+rVV10 without spin–orbit coupling or phonons, as the bare bands' conductivity masses, averaged over each edge's carriers at 300 K", "program": "The DFT code and BoltzTraP2 26.3.1"}, "notes": ["A carrier's mass is the harmonic mean over directions.", "The distance to the next band is the least at one k-point, among the states within 0.1 eV of the edge.", "Spin–orbit coupling on its heavy atoms can change the masses markedly.", "The remaining notes are on the crystal's structure and ground state.", "Without spin–orbit coupling, the gap in r²SCAN+rVV10 of a compound of Pb, Bi or Po can be far wider than the real one, as it is in PbTe and Bi₂Te₃.", "With spin–orbit coupling a gap in r²SCAN+rVV10 is usually too narrow, so it needn't be nearer the real one than the gap without."], "caution": "Some of these results are doubtful; see the notes after them.", "values": {"electron_mass_mₑ": 0.84, "electron_masses_by_direction_mₑ": {"in the ab plane": 0.93, "along c": 0.71}, "electron_density_of_states_mass_mₑ": 2.0, "effective_density_of_conduction_states_at_300_K_per_cm3": 7.3e+19, "conduction_bottom_at": "Γ", "distance_to_the_next_conduction_band_eV": 0.0, "hole_mass_mₑ": 0.36, "hole_masses_by_direction_mₑ": {"in the ab plane": 0.35, "along c": 0.4}, "hole_density_of_states_mass_mₑ": 0.34, "effective_density_of_valence_states_at_300_K_per_cm3": 5.1e+18, "valence_top_at": "Γ", "distance_to_the_next_valence_band_eV": 1.88}, "structure": {"cell": {"a": 8.025, "c": 20.259}, "sites": [["K", "3a", 0, 0, 0], ["K", "3a", 0, 0, 0.4886], ["Bi", "3a", 0, 0, 0.6995], ["In", "3a", 0, 0, 0.2068], ["Br", "9b", 0.0086, 0.3946, 0.4423], ["Br", "9b", 0.0653, 0.6941, 0.2791]], "relaxed_in": "r²SCAN+rVV10", "starting_structure": "a calculated one from the Alexandria database"}, "ground_state": {"method": "r²SCAN+rVV10", "program": "dft", "energy_above_hull_meV_per_atom": 71, "magnetic_order": "none"}, "notes_on_the_results": {"notes": ["Two bands meet at the conduction bottom, to within 5 meV."], "on_the_method": {"known_error": "Spin–orbit coupling takes much of this crystal's gap, so these masses can be far off, which our tests don't cover."}}, "run_times": {"this_property": ["r²SCAN+rVV10 single point with band energies, 2 runs (10 atoms, 3×3×3 k-mesh): 13 s (bands at 1 k-point) and 18 s (bands at 23 k-points) on 4 vCPUs (Intel Xeon).", "r²SCAN+rVV10 single point with band energies, 5 runs (10 atoms, 3×3×3 k-mesh): from 16 s (bands at 172 k-points) to 37 s (bands at 320 k-points) on 16 vCPUs (Intel Xeon), summing to 2.3 min.", "BoltzTraP2, band interpolation and Boltzmann transport (10 atoms, 4 bands, 709 irreducible k-points): 18 s on 4 vCPUs (AMD EPYC).", "Together these used 40 vCPU-minutes."]}}